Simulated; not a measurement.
{"formula": "CaCu2O4", "space_group": "I4_1/a", "property": "point defect", "of": {"defect": "O vacancy"}, "method": {"name": "r²SCAN supercell at one k-point, searched from several starting structures in PBEsol, corrected for its size, and set against HSE06's band edges", "program": "VASP 6.6.1, with our DFT code for the band edges and the permittivity, and pydefect 0.10.1 for the correction", "known_error": "Seven anion vacancies' levels were 0.6 eV from measured ones on average; formation energies were 0.5 eV off for Schottky and Frenkel pairs, nearly all in halides, and a like calculation of neutral oxygen vacancies was 0.8 eV off."}, "notes": ["Charges from +2 to 0 were calculated, in a supercell of 84 atoms whose images lie 10.2 Å apart. There, at one mean-value k-point, away from Γ, VASP relaxed seven defect structures with PBEsol, and then, with r²SCAN, the best at each charge that the defect held. A relaxation stops, often at its first step in the second functional, once it is predicted to gain under 4 meV more in the first or 8 meV in the second, and that gain is counted. One that runs out of steps may have up to 50 meV left. The size correction (after Kumagai and Oba) uses a static permittivity of 10.1 to 14.5 by axis.", "The remaining notes are on the crystal's structure and ground state.", "In our tests on oxides and fluorides of Cu or Ag that is beyond divalent, the gap in r²SCAN was typically 45 to 65% narrower than HSE06's, which may itself be too wide."], "caution": "Some of these results are doubtful; see the notes after them.", "structure": {"origin_choice": 2, "cell": {"a": 5.706, "c": 9.391}, "sites": [["Ca", "4a", 0, 0.25, 0.125], ["Cu", "8d", 0, 0, 0.5], ["O", "16f", 0.1423, 0.0246, 0.3257]], "relaxed_in": "r²SCAN", "starting_structure": "a calculated one from the Materials Project"}, "values": {"host_band_gap_eV": 2.27, "stable_charges": [2, 1, 0], "further_charges_may_be_stable": true, "transition_levels": [{"charges": "+2/+1", "above_valence_band_eV": 0.72, "below_conduction_band_eV": 1.55}, {"charges": "+1/0", "above_valence_band_eV": 1.76, "below_conduction_band_eV": 0.51}], "formation_energy_with_fermi_level_at_valence_band_top_eV": {"+2": -1.16, "+1": -0.44, "0": 1.32}, "formation_energy_with_fermi_level_in_mid_gap_eV": 0.7, "growth_for_these_energies": {"chemical_potentials_from_elements_at_0_K_eV": {"O": -0.88}, "in_equilibrium_with": ["solid CaCu₃O₄ from the Materials Project", "solid Ca₂CuO₃ from the Materials Project"]}, "unpaired_electrons": {"+2": 0, "+1": 1, "0": 0}, "capture_of_a_carrier": {"charge_before": 2, "captures": "electron", "zero_phonon_line_eV": 1.55, "relaxation_energy_eV": 0.17, "mean_phonon_energy_meV": 57, "huang_rhys_factor": 2.9, "classical_barrier_to_nonradiative_capture_eV": 2.84, "emission_peak_if_radiative_eV": 1.38, "emission_width_at_300_K_eV": 0.26}}, "ground_state": {"method": "r²SCAN", "program": "our DFT code", "energy_above_hull_meV_per_atom": 0, "magnetic_order": "none"}, "notes_on_the_results": {"notes": ["Aligned by the mean electrostatic potential, HSE06's valence-band top lies 0.99 eV below r²SCAN's, and its conduction-band bottom 0.36 eV above r²SCAN's, whose gap is 0.91 eV with the supercell's settings. Unless it is said below, a deep level stays put while those edges move, so its depth changes by that edge's shift.", "At a charge of +2, its 2 nearest Cu (at first 1.83 Å away) move about 0.05 Å outwards. At a charge of +1, with one unpaired electron and 53% of the atoms' spin on one Cu, its 2 nearest Cu (at first 1.83 Å away) move about 0.1 Å outwards. At a charge of 0, its 2 nearest Cu (at first 1.83 Å away) move about 0.05 Å inwards.", "By these energies the crystal can't form from O₂ at 1000 K and 1 bar (−1.10 eV for O), so the growth that needs the least of that gas is taken, whether or not it is the best.", "At a charge of +2 the defect can capture an electron from the conduction-band bottom, which frees 1.55 eV. The atoms then move, by 0.9 amu^½ Å in mass-weighted distance, and give 0.17 eV to phonons, so the emission peaks at 1.38 eV. Of that relaxation, 0.06 eV is the correction for the cell's size, mostly for the ions' polarisation beyond it. The motion and its forces are only those within the cell. By the forces that set off that motion, the phonons' mean energy is 57 meV, and so the Huang–Rhys factor is 2.9. That makes the band 0.23 eV wide at half its height in the cold, and 0.26 eV at 300 K. The two states' parabolas cross 2.8 eV up, which is the classical barrier to capture without light. Any error in HSE06's gap passes into these energies. Stiff modes rule the phonons' mean energy, so the Huang–Rhys factor is a lower bound. In our tests in GaN, this method's emission peaks were 0.15 to 0.9 eV too low.", "No run was made at a negative charge, since the search stops where PBEsol shows no level of the defect's own for more electrons, so such a state isn't ruled out.", "With the Fermi level less than 0.58 eV above the valence-band top its energy is below zero, so it would form until it had pushed the Fermi level back.", "The level (+2/+1) lies inside r²SCAN's own valence band, and would leave the gap if it moved with that edge to HSE06's.", "The remaining notes are on the crystal's structure and ground state.", "Learned potentials relaxed some other structures of this formula and put them higher, and DFT didn't calculate them, so one may still be lower."]}, "run_times": {"this_property": ["Our DFT code, r²SCAN single point (14 atoms, 4×4×4 k-mesh): 4 s on 4 vCPUs (AMD EPYC 9R45).", "Our DFT code, HSE06 single point with band energies (14 atoms, 5×5×5 k-mesh, bands at 2 k-points): 71 s on 16 vCPUs (AMD EPYC).", "Our DFT code, r²SCAN single point with band energies (14 atoms, 5×5×5 k-mesh, bands at 4 k-points): 27 s on 4 vCPUs (AMD EPYC 7571).", "Our DFT code, r²SCAN DFPT Γ-point phonons, permittivity and Born charges with their ground state (14 atoms, 144 k-points, further k-points of its own for the field's response): 92 s on 16 vCPUs (AMD EPYC).", "pydefect, finite-size charge corrections, 8 runs: 2 to 4 s each on 4 vCPUs, summing to 24 s.", "Its runs, timed or not, include those on the perfect crystal, and any on an element, but not those behind its hull of competing phases."]}}